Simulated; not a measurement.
{"formula": "Th2ScB6C3", "space_group": "P6/mmm", "property": "electric field gradients and quadrupole couplings", "method": {"name": "r²SCAN", "program": "dft", "known_error": "In our tests on 74 crystals, 83 quadrupole couplings of various elements lay typically 10% from the measured ones, and within 25% four times in five, though small ones can be far off."}, "notes": ["The gradients are for atoms at rest. Vzz is the tensor's principal value of largest size. A coupling is the size of eQVzz/h, for the isotope's tabulated quadrupole moment Q (Stone, IAEA, INDC(NDS)-0833, 2021).", "Spin–orbit coupling is left out, which can move the gradients at and beside Th. In our tests it moved some heavy elements' by next to nothing, and Bi's in Bi₂Se₃ by over half.", "We haven't compared a gradient at Th with measurement, so the known error doesn't cover it."], "caution": "Some of these results are doubtful; see the notes after them.", "structure": {"cell": {"a": 6.61, "c": 3.603}, "sites": [["Th", "2c", "1/3", "2/3", 0], ["Sc", "1a", 0, 0, 0], ["B", "6k", 0.2717, 0, 0.5], ["C", "3g", 0.5, 0, 0.5]], "relaxed_in": "r²SCAN", "starting_structure": "a calculated one from the Materials Project"}, "values": {"sites": {"Th": {"Vzz_1e21_V_per_m2": -12.1, "asymmetry": 0.0, "isotope": "229Th", "quadrupole_coupling_size_MHz": 910, "highest_NQR_line_MHz": 273}, "Sc": {"Vzz_1e21_V_per_m2": -0.13, "asymmetry": 0.0, "isotope": "45Sc", "quadrupole_coupling_size_MHz": 0.692, "highest_NQR_line_MHz": 0.148}, "B": {"Vzz_1e21_V_per_m2": 1.14, "asymmetry": 0.41, "Vzz_axis": "along c", "isotope": "11B", "quadrupole_coupling_size_MHz": 1.12, "highest_NQR_line_MHz": 0.577}, "C": {"Vzz_1e21_V_per_m2": 2.1, "asymmetry": 0.77}}}, "ground_state": {"method": "r²SCAN", "program": "dft", "energy_above_hull_meV_per_atom": 0, "magnetic_order": "none"}, "notes_on_the_results": {"notes": ["By Löwdin's projections, B's p orbital along the axis of Vzz holds 0.82 electrons, and the two across it 0.86 each on average. These counts move charge from anions to cations, so they compare only between sites with like neighbours, and to about 0.03 electron. In our tests an imbalance of under 0.2 electron followed the gradient poorly.", "At Th, Sc and C, a coarser mesh of k-points may change the gradient by up to a quarter, or by 0.04 × 10²¹ V/m² where it is small."]}, "run_times": {"this_property": ["r²SCAN single point with electric field gradients (12 atoms, 1,800 k-points): 4 s on 16 vCPUs (AMD EPYC).", "r²SCAN single point with electric field gradients (12 atoms, 896 k-points): 13 s on 4 vCPUs (Intel Xeon).", "r²SCAN single point (12 atoms, 896 k-points): 18 s on 4 vCPUs (Intel Xeon).", "Together these used 3.1 vCPU-minutes."]}}